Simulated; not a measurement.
{"material": "amorphous Ta₉₁Ti₉ oxide", "family": "optical oxide films and glasses", "design": {"base": "Ta", "second": "Ti", "second_percent": 9, "third": null, "third_percent": 0, "fourth": null, "fourth_percent": 0}, "nominal_atomic_percent": {"O": 71.06, "Ta": 26.34, "Ti": 2.6}, "method": "One cell of this glass, which learned potentials quenched from the melt and DFT then relaxed. One cell's values scatter about the glass's. Springs kept the hot anions from pairing. So fast a quench leaves more disorder than a real glass has, and the composition may really crystallise or unmix. VASP then calculated the cells in r²SCAN+rVV10 at one k-point, without spin. A cell counts as relaxed if no force is over 0.15 eV/Å. A learned potential proposes how the ions follow a strain or a field, and directions in which it slides are pinned. That can leave one cell's modulus a fifth too high. The moduli are Voigt's averages, an upper bound. Neighbours are counted within 1.32 times the cation's usual distance to its three nearest anions, and their means are over the cations. The mean bond length averages each kind of bond's median. The formation energy is from the elements' crystals and molecules, whose runs had their own cutoff and k-meshes, with no correction. The electrons' responses are plain r²SCAN's. The spectrum is of independent electrons on a finer mesh, with the empty bands raised by HSE06's shift. Tauc's line is fitted where α is 30,000 to 200,000 per cm, and no gap is given where it ends well below the cells' lowest transitions. The index is at 633 nm, from ε∞ in a finite field, with that spectrum's dispersion.", "check_against_measurements": {"summary": "Against measurements on dense films and bulk glasses of oxides and oxynitrides, this method's mean error, and its root-mean-square error in a change, were: density 1% low and 5% (45 cases); Young's modulus 18% low and 21% (29 cases); index 1% high and 3% (34 cases); dielectric constant κ 3% low and 37% (76 cases); Tauc gap 13% low and 23% (31 cases, and 1 with no value). Over amorphous materials of all sorts, they were 1% high and 2% for 50 bond lengths, and 1% high and 13% for 53 coordination numbers. No formation energy or thermal conductivity was compared.", "properties": {"density": {"bar": "met", "least_change_taken_as_resolved": "12%"}, "Young's modulus": {"bar": "missed, with an error in a change of 21% (23% among films), against a bar of 11% and 64% for predicting no change", "least_change_taken_as_resolved": "26%"}, "refractive index": {"bar": "missed, with an error in a change of 4.1% among films, against a bar of 3.5% and 19% for predicting no change", "least_change_taken_as_resolved": "7%"}, "dielectric constant κ": {"bar": "missed, with an error in a change of 37% (45% among films), against a bar of 15% and 90% for predicting no change", "least_change_taken_as_resolved": "57%"}, "Tauc gap": {"bar": "missed, with an error in a change of 23%, against a bar of 9% and 39% for predicting no change", "least_change_taken_as_resolved": "26%"}, "mean bond length": {"bar": "missed, with an error in a change of 2.7% among films, against a bar of 2% and 22% for predicting no change", "least_change_taken_as_resolved": "4%"}, "mean coordination number": {"bar": "missed, with an error in a change of 13% (15% among films), against a bar of 10% and 69% for predicting no change", "least_change_taken_as_resolved": "17%"}}}, "atoms_in_the_cell": {"O": 69, "Ta": 26, "Ti": 2}, "density_g_per_cm3": 7.431, "youngs_modulus_gpa": 93.404, "mean_coordination": 5.679, "mean_bond_length_angstrom": 1.966, "formation_energy_ev_per_atom": -3.056, "static_dielectric_constant": 20.774, "refractive_index": 2.141, "tauc_gap_ev": 4.47, "bulk_modulus_gpa": 70.228, "shear_modulus_gpa": 36.534, "electronic_dielectric_constant": 4.391, "hse06_gap_between_levels_at_gamma_ev": 4.403, "failures": [], "structure_from_the_learned_potential": {"cubic_cell_side_angstrom": 11.1, "positions_angstrom": {"O": [[1.068, 2.928, 3.417], [4.21, 11.024, 7.088], [1.22, 8.844, 8.287], [2.673, 8.47, 0.685], [4.404, 10.713, 1.012], [2.611, 5.656, 7.077], [3.772, 9.825, 9.664], [0.505, 4.193, 1.421], [3.832, 7.945, 7.933], [8.226, 7.13, 5.846], [5.851, 9.001, 5.569], [9.978, 1.308, 9.486], [4.669, 1.549, 4.391], [8.296, 5.367, 2.275], [0.796, 6.213, 4.824], [7.981, 7.676, 0.695], [0.007, 6.153, 7.469], [7.691, 6.292, 9.692], [11.087, 7.191, 10.827], [2.577, 4.581, 4.693], [0.114, 9.349, 5.397], [0.909, 6.729, 2.314], [5.677, 5.256, 1.21], [9.655, 4.054, 8.664], [8.745, 2.255, 6.979], [0.243, 3.464, 6.244], [4.915, 5.292, 7.707], [4.219, 10.166, 3.621], [8.405, 4.5, 5.213], [2.225, 1.321, 5.541], [5.378, 8.035, 1.705], [1.917, 6.432, 9.458], [5.688, 4.152, 5.287], [2.948, 4.759, 2.048], [8.657, 10.051, 6.78], [10.442, 1.019, 4.257], [2.555, 1.148, 2.33], [8.552, 2.605, 2.593], [4.535, 7.205, 10.371], [7.477, 1.74, 4.739], [0.165, 9.799, 0.096], [6.438, 3.441, 10.009], [9.058, 0.076, 1.559], [4.774, 2.516, 1.585], [10.34, 4.83, 3.428], [1.98, 0.258, 8.458], [6.947, 8.345, 8.253], [7.014, 6.921, 3.607], [1.098, 2.856, 8.682], [6.431, 0.493, 2.527], [8.845, 10.087, 10.27], [6.327, 9.272, 10.533], [10.921, 0.896, 6.71], [0.389, 9.237, 2.585], [4.091, 2.04, 9.194], [2.839, 9.266, 6.011], [10.523, 2.02, 1.109], [4.134, 4.559, 9.964], [1.182, 0.951, 11.014], [8.884, 4.115, 0.081], [9.562, 8.018, 8.862], [2.516, 8.007, 3.796], [8.624, 10.39, 4.24], [5.84, 2.131, 7.07], [3.661, 3.254, 6.874], [4.453, 6.761, 5.109], [2.554, 2.975, 0.142], [7.11, 4.138, 7.772], [9.878, 7.454, 3.833]], "Ta": [[4.066, 1.523, 6.121], [7.962, 8.403, 9.979], [4.121, 5.06, 5.783], [4.019, 8.687, 4.767], [0.91, 8.257, 0.975], [7.32, 3.12, 5.969], [4.446, 0.692, 2.553], [6.722, 6.75, 1.761], [3.689, 6.369, 8.947], [4.597, 9.027, 0.116], [5.242, 3.466, 8.488], [1.315, 2.285, 1.433], [0.611, 8.082, 4.032], [10.325, 2.399, 8.002], [9.611, 3.87, 1.778], [2.996, 9.725, 7.963], [0.239, 7.399, 8.898], [8.127, 0.775, 3.117], [8.679, 6.051, 4.135], [9.982, 10.734, 5.584], [4.211, 4.089, 0.823], [2.243, 1.721, 9.555], [10.12, 0.168, 11.098], [7.999, 4.521, 9.507], [1.278, 4.997, 3.16], [7.405, 8.63, 6.513]], "Ti": [[1.045, 5.202, 6.363], [0.674, 2.054, 5.075]]}}, "structure_relaxed_by_dft": {"cubic_cell_side_angstrom": 10.968, "positions_angstrom": {"O": [[1.022, 2.86, 3.308], [4.064, 10.338, 6.361], [1.029, 8.975, 8.321], [2.657, 8.349, 0.675], [4.277, 10.642, 0.942], [2.58, 5.493, 7.056], [3.558, 9.68, 9.453], [0.53, 4.16, 1.375], [3.776, 7.887, 7.553], [8.296, 6.99, 5.863], [5.889, 8.753, 5.404], [9.832, 1.357, 9.365], [4.549, 1.552, 4.395], [8.334, 5.397, 2.209], [0.94, 6.183, 4.869], [7.914, 7.735, 0.693], [10.964, 6.129, 7.501], [7.564, 6.223, 9.673], [10.878, 7.188, 10.808], [2.583, 4.415, 4.614], [10.738, 9.271, 5.501], [0.991, 6.652, 2.357], [5.652, 5.248, 1.215], [9.478, 4.048, 8.456], [8.676, 2.029, 6.779], [0.185, 3.443, 6.131], [4.929, 5.222, 7.569], [4.161, 10.032, 3.645], [8.319, 4.404, 5.131], [2.156, 1.28, 5.304], [5.336, 8.01, 1.617], [1.931, 6.562, 9.334], [5.623, 4.033, 5.223], [2.991, 4.697, 1.98], [8.341, 10.047, 6.913], [10.125, 1.049, 4.264], [2.488, 1.074, 2.281], [8.488, 2.556, 2.582], [4.59, 7.204, 10.095], [7.262, 1.683, 4.625], [0.177, 9.741, 0.259], [6.262, 3.526, 10.015], [8.909, 0.014, 1.527], [4.736, 2.474, 1.606], [10.302, 4.774, 3.475], [2.486, 0.557, 7.872], [6.707, 8.12, 8.143], [7.049, 6.927, 3.589], [1.096, 2.896, 8.554], [6.332, 0.419, 2.472], [8.746, 9.994, 10.044], [6.221, 9.345, 10.342], [10.928, 0.897, 6.691], [0.604, 9.219, 2.786], [4.236, 1.965, 9.324], [2.159, 8.854, 5.79], [10.447, 1.921, 1.069], [3.989, 4.562, 9.754], [1.266, 0.923, 10.668], [8.833, 3.99, 0.071], [9.347, 7.943, 8.67], [2.72, 7.881, 3.675], [8.388, 10.204, 4.294], [5.707, 1.915, 6.984], [3.585, 3.098, 6.941], [4.373, 6.669, 5.115], [2.564, 2.966, 0.076], [7.02, 3.888, 7.724], [9.972, 7.401, 3.87]], "Ta": [[3.926, 1.319, 6.092], [7.775, 8.342, 9.828], [4.077, 4.962, 5.717], [3.938, 8.656, 4.929], [0.928, 8.193, 1.152], [7.24, 3.044, 5.859], [4.396, 0.659, 2.559], [6.707, 6.742, 1.766], [3.677, 6.316, 8.763], [4.513, 8.972, 0.089], [5.172, 3.344, 8.344], [1.337, 2.24, 1.358], [0.868, 8.125, 4.3], [10.218, 2.399, 7.87], [9.534, 3.844, 1.806], [2.799, 9.54, 7.774], [0.163, 7.41, 8.919], [8.036, 0.694, 3.108], [8.731, 6.062, 4.137], [9.659, 10.722, 5.72], [4.256, 4.029, 0.749], [2.325, 1.774, 9.352], [9.964, 0.165, 10.945], [7.878, 4.454, 9.463], [1.346, 4.938, 3.133], [7.35, 8.471, 6.468]], "Ti": [[0.965, 5.152, 6.388], [0.594, 2.022, 4.96]]}}, "run_times": ["melt and quench on the learned potential PET-MAD-S 1.6 (with VASP's single points, to correct its pressure), 6 runs (97 to 100 atoms): 5,176 to 9,550 s each on 4 vCPUs (AMD EPYC).", "r²SCAN+rVV10 relaxation in VASP, 6 runs (97 to 100 atoms): 669 to 3,731 s each on 16 vCPUs (AMD EPYC, Intel Xeon).", "r²SCAN response to a field in VASP, 4 runs (97 to 100 atoms): 1,489 to 2,636 s each on 16 vCPUs (AMD EPYC, Intel Xeon).", "r²SCAN+rVV10 force constants in VASP, 4 runs (97 to 100 atoms): 532 to 1,036 s each on 16 vCPUs (AMD EPYC).", "r²SCAN+rVV10 elastic constants in VASP, 6 runs (97 to 100 atoms): 1,019 to 2,087 s each on 16 vCPUs (AMD EPYC).", "HSE06 levels in VASP, 4 runs (97 to 100 atoms): 225 to 283 s each on 16 vCPUs (AMD EPYC, Intel Xeon).", "r²SCAN optical spectrum in VASP, 4 runs (97 to 100 atoms): 375 to 964 s each on 16 vCPUs (AMD EPYC, Intel Xeon)."]}